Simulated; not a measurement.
{"formula": "NbMo", "space_group": "Cmmm", "property": "optical response and colour of a metal", "method": {"name": "r²SCAN", "program": "dft", "known_error": "In our tests on 21 metals, its reflectance near 633 nm missed the measured one by 4 percentage points in the median, but by 19 to 28 in copper, TiN and AuAl₂, and in an earlier test by 38 in VN."}, "notes": ["The spectrum is that of independent particles, without local fields or spin–orbit coupling. The free electrons' damping isn't calculated, but taken as 0.1 eV. The transitions between bands are smeared by 0.1 eV, and their lifetimes, which would smooth peaks and dips, are left out.", "A reflectance is a flat surface's at normal incidence, and the colour is that of its mirror reflection in daylight. They and ε are means over polarisations. The film is free-standing and has that mean ε, and the sunlight is AM1.5G. The sphere is far smaller than the wavelength, and a value for a range is a mean over photon energy.", "The lowest plasmon is taken as the first energy at which ε₁ rises through zero with an ε₂ under 2, or under 5 if that zero is sharp. The strongest peak of energy loss can lie far higher. Over 8 eV ε₁ often grazes zero, so the plasmon can be many eV wide, and another zero could have counted. Its energy hasn't been tested against measurement."], "structure": {"cell": {"a": 3.22, "b": 4.593, "c": 4.505}, "sites": [["Nb", "2a", 0, 0, 0], ["Mo", "2c", 0.5, 0, 0.5]], "relaxed_in": "r²SCAN", "starting_structure": "a calculated one from the Materials Project"}, "values": {"unscreened_plasma_energy_of_free_electrons_eV": 8.17, "least_unscreened_plasma_energy_over_polarisations_eV": 7.96, "polarisation_of_plasmon_and_onset": "none, as they are those of the mean ε", "lowest_plasmon_eV": 11.1, "interband_onset_eV": null, "reflectance_percent": {"450 nm": 61, "550 nm": 62, "633 nm": 63, "650 nm": 63}, "permittivity_at_633_nm": {"ε1": -5.5, "ε2": 29}, "interband_ε2": {"0.5 eV": 55, "0.75 eV": 40, "1 eV": 33, "1.25 eV": 31, "1.5 eV": 31, "2 eV": 28, "3 eV": 18, "5 eV": 20}, "plasmonic_quality_−ε1/ε2_at_633_nm": 0.19, "colour_CIELAB": {"L*": 83, "a*": 0, "b*": 1, "C*": 1}, "sunlight_absorbed_by_an_opaque_piece_percent": 31, "daylight_through_a_10_nm_film_percent": 14, "width_of_hyperbolic_range_eV": 0.0, "absorption_of_a_small_sphere_in_water_um2_per_um3": {"400 to 700 nm": 11, "700 to 1350 nm": 3.6}, "mean_interband_ε2_from_800_to_2500_nm": 36}, "ground_state": {"method": "r²SCAN", "program": "dft", "energy_above_hull_meV_per_atom": 49, "magnetic_order": "none"}, "notes_on_the_results": {"notes": ["The free electrons' plasma energy is 8.17 eV (8.2 along a, 8.4 along b and 8.0 along c). The mean ε₁ first rises through zero at 3.48 eV, but with an ε₂ of 16 that is too damped to count as a plasmon. The lowest zero that is sharp, or has little loss, is the plasmon at 11.10 eV.", "Up to 8 eV, the mean ε₂ of the transitions between bands has a local peak of 22 at 4.8 eV. It is already over 1 at 0.3 eV, the lowest energy that is looked at, so no onset is given. A clear window, in which it stays under 1 just above the plasmon, is looked for only where the plasmon lies under 5 eV.", "At 633 nm, depending on the polarisation, it reflects 65% along a, 60% along b and 64% along c, a contrast of 5 points.", "The absorption of a small sphere of it in water has no strong, clear peak between 0.5 and 5 eV, but rises to 24 μm² per μm³ by 5 eV. The sphere's plasmon needs ε₁ near −3.5 and a small ε₂.", "From 3.81 eV to 4.10 eV, ε₁ is negative for one polarisation and positive for another, and that is the widest of several such stretches. But to count as hyperbolic it has to be larger in size than ε₂ in both, and no such range is 0.05 eV wide. Within that stretch it comes nearest at 3.96 eV, where ε is −1.2 + 20i along a, 1.4 + 20i along b and 0.87 + 21i along c.", "The remaining notes are on the crystal's structure and ground state.", "The crystal lies 49 meV per atom above another structure of this formula, one from OQMD in space group Pm-3m."]}, "run_times": {"this_property": ["r²SCAN single point with independent-particle optics (2 atoms, 2,048 k-points, 21 empty bands): 2.8 min on 4 vCPUs (AMD EPYC)."]}}